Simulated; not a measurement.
{"formula": "BaCu2Ga3", "space_group": "P6/mmm", "property": "Bader charges", "method": {"name": "r²SCAN, with Bader's analysis of the density", "program": "our DFT code", "known_error": "In our tests on over 100 crystals, our DFT code's and VASP's mean charges of an element differed by 0.01 e in the median, and by about 0.3 e at most, in perchlorates, where our DFT code's match a calculation with all the electrons."}, "notes": ["A Bader charge is not an oxidation state: in a salt it's usually smaller, and in an alloy it also counts how the atoms share the space.", "Our own script averages the atoms' charges, and gives any maximum of the density on a bond between two like atoms of a non-metal or metalloid to those atoms.", "Electrons between the atoms, as in an electride, count as an atom's unless the density has a maximum there."], "caution": "The crystal's structure or ground state is in some doubt; see the notes after the results.", "values": {"mean_charges_e": {"Ba": 1.14, "Cu": -0.26, "Ga": -0.21}, "mean_basin_volumes_Å3": {"Ba": 24.5, "Cu": 15.6, "Ga": 19.1}}, "structure": {"cell": {"a": 5.615, "c": 4.135}, "sites": [["Ba", "1a", 0, 0, 0], ["Cu", "2c", "1/3", "2/3", 0], ["Ga", "3g", 0.5, 0, 0.5]], "relaxed_in": "r²SCAN", "starting_structure": "a calculated one from the Alexandria database"}, "ground_state": {"method": "r²SCAN", "program": "our DFT code", "energy_above_hull_meV_per_atom": 96, "magnetic_order": "none"}, "notes_on_the_results": {"notes": ["The remaining notes are on the crystal's structure and ground state.", "The crystal lies 96 meV per atom above another structure of this formula, one from OQMD in space group Cmcm."]}, "run_times": {"this_property": ["Our DFT code, r²SCAN single point with Bader charges (6 atoms, 972 k-points): 28 s on 4 vCPUs (Intel Xeon)."]}}